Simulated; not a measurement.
{"formula": "ScH2Br", "space_group": "R-3m", "property": "lattice thermal conductivity", "of": {"temperature_K": 600}, "method": {"name": "the phonons' Boltzmann equation with three-phonon, four-phonon and isotope scattering, and wave-like tunnelling between branches, on forces from r²SCAN+rVV10", "program": "The DFT code, phono3py 4.13 and FourPhonon 1.3, with our own scripts for the force constants", "known_error": "In our tests near 300 K, some in PBEsol, crystals that were too anharmonic for this method or had imaginary modes came out at 0.3 to 4 times the measured value."}, "notes": ["The crystal is taken as perfectly ordered, and any mixing of its elements on one kind of site, as in a solid solution, would usually lower the conductivity, and greatly if their masses differ widely.", "Wavevectors q are in the reciprocal axes of the conventional cell."], "caution": "Some of these results are doubtful; see the notes after them.", "values": {"conductivity_W_per_m_K": null}, "structure": {"cell": {"a": 3.489, "c": 29.875}, "sites": [["Sc", "6c", 0, 0, 0.1173], ["H", "6c", 0, 0, 0.1855], ["H", "6c", 0, 0, 0.4566], ["Br", "6c", 0, 0, 0.2784]], "relaxed_in": "r²SCAN+rVV10", "starting_structure": "a guess, made by putting other elements into another crystal's structure, and relaxing or resizing it with learned potentials"}, "ground_state": {"method": "r²SCAN+rVV10", "program": "dft", "energy_above_hull_meV_per_atom": 0, "magnetic_order": "none"}, "notes_on_the_results": {"notes": ["The conductivity isn't settled, since at 600 K the calculated widths of its phonons are on average 8.3% of their frequencies, and we trust this perturbation theory only up to 8%. The fitted force constants give no imaginary phonon.", "The solution itself came to 3.27 W/(m K), as a mean over directions. That and the figures below may be far off, and count as no values. In our tests, crystals that were too anharmonic mostly came out at 0.4 to 0.9 times their measured conductivities, but CuI at 4 times. The force constants were fitted to the forces in 108 randomly displaced supercells, with Born charges found by perturbation theory with r²SCAN.", "By direction, the solution came to 4.43 W/(m K) in the plane of a and b, and 0.95 along c. Across weak bonds the value is the least sure: in three layered crystals, other random supercells moved it by 11 to 24%, and the ratio of the best direction to the worst by up to 37%.", "The heat capacity is 2.53 MJ/(m³ K). In displacements as large as classical thermal motion's, the cubic forces are 26% of the harmonic ones. The strongest bonds set that figure, which says little of a loosely held atom. Over all the modes, most of which carry little heat, the phonons' widths are on average 8.3% of their frequencies. Four-phonon collisions make 12% of the scattering of those that carry the heat.", "Half of the heat is carried by phonons below 76 cm⁻¹, and nine tenths below 216, in a spectrum that reaches 1334 and whose widest gap runs from 323 to 427. Half is carried by free paths of over 8.4 nm, in modes that hold 2.1% of the heat capacity. Half is carried by phonons that are faster than 2.8 km/s, and half by those that live longer than 2.8 ps. These medians follow whichever modes still carry the heat, so more scattering can raise them. Those figures are of the mean over directions. In the worst one, half of the heat is carried by modes that hold 0.05% of the heat capacity, and the carriers' velocities have a median component that way of 2.1 km/s, and their lifetimes a median of 22 ps. In the best, those are 1.8%, 2.4 km/s and 2.4 ps.", "By frequency, in steps of 50 cm⁻¹ from zero, the shares of the heat are 25, 38, 21, 4, 4, 2, 0, 0 and 0%, with 5% above 450. By branch, counted from the lowest at each wavevector, the first 6 carry 25, 17, 23, 7, 9 and 5%, and the other 18 together 14%.", "These are the 8 modes with the largest shares of the heat on this mesh of 1,521 wavevectors, each with its number of equivalent wavevectors, its frequency, speed and lifetime, and their joint share: branch 3 at q = (0, 0, 1/3), ×2, 14 cm⁻¹, 3.5 km/s, 170 ps, 3.0%; branch 1 at q = (1/13, 0, 0), ×6, 17 cm⁻¹, 2.7 km/s, 28 ps, 2.5%; branch 3 at q = (1/13, 0, 0), ×6, 52 cm⁻¹, 5.8 km/s, 5.7 ps, 2.2%; branch 3 at q = (0, 1/13, 1/3), ×6, 53 cm⁻¹, 5.7 km/s, 5.8 ps, 1.9%; branch 3 at q = (1/13, 0, 1/3), ×6, 52 cm⁻¹, 5.7 km/s, 5.7 ps, 1.9%; branch 1 at q = (1/13, 0, 1/3), ×6, 22 cm⁻¹, 2.9 km/s, 21 ps, 1.7%; branch 1 at q = (0, 1/13, 1/3), ×6, 21 cm⁻¹, 2.7 km/s, 23 ps, 1.7%; branch 3 at q = (0, 1/13, 2/3), ×6, 54 cm⁻¹, 5.6 km/s, 5.9 ps, 1.4%. The modes nearest Γ also stand for the longer waves that the mesh misses, so their shares, and those of the lowest frequencies, depend on the mesh.", "It would be 13% higher without four-phonon scattering, the same with one isotope of each element, and 1% lower by relaxation times, which treat every collision as resisting the flow. Tunnelling between modes gives 12% of it, or 0.40 W/(m K), which is left out of the shares of the heat above. Our own correction for the longest sound waves, which phono3py's mesh samples poorly, gives 6% of the conductivity. In grains of 100 nm, whose walls scatter every phonon, it is 2.80 W/(m K), or 86% as much. That includes 0.40 W/(m K) of tunnelling, which was calculated again with the walls' scattering added to the modes' widths. Of the heat in those grains, tunnelling aside, half is carried below 87 cm⁻¹ and nine tenths below 231, and the lowest three branches carry 59%. With tunnelling, the conductivity within such a grain is 3.89 W/(m K) along a, 3.89 along b and 0.63 along c. Tunnelling isn't calculated again for the mean values without four-phonon scattering and with one isotope of each element, but is held at 0.40 W/(m K).", "By the fitted force constants, the lowest optical mode at Γ is 59 cm⁻¹, moving the atoms mostly perpendicular to c, with 76% of its kinetic energy on Br and 24% on Sc; and the lowest mode of the waves that double the cell, at q = (0, 0, 3/2), is 18 cm⁻¹, moving the atoms mostly perpendicular to c, with 62% of its kinetic energy on Br and 36% on Sc. Under 40 cm⁻¹ the fit can be off by tens of cm⁻¹, and can hide a weak instability. A mode can be low because its atoms are heavy, so these shares needn't show which atom is held most loosely.", "At 600 K its phonons are strongly damped. Heat then also shifts their frequencies, which is left out, and can change the value by a third or more. Hydrogen's zero-point motion is large, and its effect on the force constants is left out. In our test, r²SCAN gave LiH 1.5 times its measured conductivity, and NaH 3 times a pressed pellet's.", "In its harmonic spectrum, by frozen waves, a mode at Γ or on the zone's boundary is too soft, beside the calculation's noise, to be sure of its frequency or that it's real.", "The remaining notes are on the crystal's structure and ground state.", "In r²SCAN+rVV10, a gap as narrow as this crystal's is often half the real one, or less."]}, "run_times": {"this_property": ["Drawing of randomly displaced supercells: 1 s on 4 vCPUs (AMD EPYC).", "r²SCAN+rVV10 single point, 112 runs: from 5 s (24 atoms, 48 k-points) to 44 s (40 atoms, 96 k-points) on 16 vCPUs, summing to 27 min.", "r²SCAN DFPT permittivity and Born charges with their ground state (8 atoms, 432 k-points, 1,024-point k-mesh for the density and further k-points of its own for the field's response): 20 s on 16 vCPUs (AMD EPYC).", "phono3py and FourPhonon, phonon Boltzmann transport with three-phonon scattering and randomly sampled four-phonon processes, after a fit of force constants to given forces (8 atoms, 1,521 three-phonon q-points): 2.3 min on 16 vCPUs (AMD EPYC).", "Together these used 7.9 vCPU-hours."]}}